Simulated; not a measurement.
{"formula": "Ti2Ni", "space_group": "Fd-3m", "property": "a calculation that gave no result", "of": {"calculation": "magnetocrystalline anisotropy", "settings": {"functional": "r2SCAN", "self-consistent": false}}, "method": {"name": "magnetocrystalline anisotropy, for the crystal as relaxed in r²SCAN", "program": "dft"}, "caution": "The crystal's structure or ground state is in some doubt; see the notes after the results.", "structure": {"origin_choice": 2, "cell": {"a": 11.24}, "sites": [["Ti", "16c", 0, 0, 0], ["Ti", "48f", 0.4385, 0.125, 0.125], ["Ni", "32e", 0.2165, 0.2165, 0.2165]], "relaxed_in": "r²SCAN", "starting_structure": "a measured one from the Crystallography Open Database"}, "ground_state": {"method": "r²SCAN", "program": "dft", "energy_above_hull_meV_per_atom": 0, "magnetic_order": "ferromagnetic", "kind_of_order_is_decided_in_this_method": false}, "notes_on_the_results": {"notes": ["No orbital moments are given, since the spins' response to spin–orbit coupling could not be solved. By its cubic symmetry the crystal has no anisotropy of second order.", "The remaining notes are on the crystal's structure and ground state.", "The magnetic order is undecided, since the lowest states are too close to rank with confidence. DFT often gives a metal weak moments that the real one lacks, so this one's may not be real."]}, "run_times": {"this_calculation": ["r²SCAN single point with force-theorem magnetic anisotropy, stopped by an error (24 atoms, 5×5×5 k-mesh, spin-polarised): 39 s on 16 vCPUs (AMD EPYC)."]}}